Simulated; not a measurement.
{"formula": "NpBeP", "space_group": "P6_3/mmc", "property": "plasma frequency and Fermi velocity", "method": {"name": "r²SCAN", "program": "The DFT code and BoltzTraP2 26.3.1", "known_error": "In our tests on 28 metals, its plasma frequencies missed the measured ones by 13% in the median and were mostly too high, most of all in the magnets Fe and FeSn, at 1.7 and 2.6 times the measured."}, "notes": ["BoltzTraP2 interpolated the bands from 1170 irreducible k-points. The sums over the Fermi surface are at 300 K, without spin–orbit coupling, averaged over magnetic domains. The plasma frequency is Drude's, unscreened. All electrons are taken to have one mean free path λ, which isn't calculated. Correlations that make electrons heavier are left out.", "In reality an actinide's 5f bands are much changed by spin–orbit coupling and by correlation, which are left out, so these figures are only a rough guide wherever those bands reach the Fermi level.", "These are the figures of the magnetic order that is given, and can change much with that order.", "The remaining notes are on the crystal's structure and ground state.", "A partly filled 5f shell has several states in r²SCAN, and a calculation can end in one that is up to 0.1 eV per atom above the lowest, with another gap and another ranking of the magnetic orders. In our tests, r²SCAN's volumes for metals with moments on uranium, plutonium or americium ran from 6% too small to 15% too large.", "The ground state's moments on neptunium are the spins alone, without the orbital moments that spin–orbit coupling brings. The real moments on neptunium, and their order, may be quite different, and in many such metals they vanish.", "DFT can miss strong correlation in the 5f bands of neptunium, so the real states at the Fermi level may be quite different.", "r²SCAN can give a metal moments that are too large, or that the real one lacks, and can choose the wrong order."], "caution": "The crystal's structure or ground state is in some doubt; see the notes after the results.", "structure": {"cell": {"a": 3.708, "c": 8.37}, "sites": [["Np", "2a", 0, 0, 0], ["Be", "2c", "1/3", "2/3", 0.25], ["P", "2d", "1/3", "2/3", 0.75]], "relaxed_in": "r²SCAN", "starting_structure": "a calculated one from the Open Quantum Materials Database"}, "values": {"plasma_frequency_eV": 2.38, "rms_fermi_velocity_1e5_m_per_s": 3.2, "resistivity_times_mean_free_path_1e-16_ohm_m2": 30.4, "lowest_plasma_frequency_eV": 2.02, "highest_plasma_frequency_eV": 2.54, "resistivity_times_mean_free_path_along_best_axis_1e-16_ohm_m2": 27.1, "resistivity_times_mean_free_path_along_worst_axis_1e-16_ohm_m2": 40.3}, "ground_state": {"method": "r²SCAN", "program": "dft", "energy_above_hull_meV_per_atom": 35, "magnetic_order": "antiferromagnetic"}, "notes_on_the_results": {"notes": ["The plasma frequency is 2.54 eV in the ab plane and 2.02 along c, with a root mean square of 2.38. On their own k-mesh, these sums have 0.35 states per eV and atom at the Fermi level.", "The resistivity times λ is 27.1 × 10⁻¹⁶ Ω m² in the ab plane and 40.3 along c, with a harmonic mean of 30.4.", "The remaining notes are on the crystal's structure and ground state.", "In its magnetic order, a distortion strains the crystal by up to 0.6%, which is averaged out in the structure that is given."]}, "run_times": {"this_property": ["r²SCAN single point with band energies, 8 runs (12 atoms, 576 k-points, spin-polarised): from 3.1 min (bands at 75 k-points) to 8.7 min (bands at 585 k-points) on 16 vCPUs (Intel Xeon), summing to 35 min.", "BoltzTraP2, band interpolation and Boltzmann transport, 4 runs (12 atoms): from 3 s (10 bands, 75 irreducible k-points) to 8 s (12 bands, 1,170 irreducible k-points) on 4 vCPUs (AMD EPYC), summing to 21 s.", "Together these used 9.4 vCPU-hours."]}}